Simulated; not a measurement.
{"formula": "MgB7", "space_group": "Imma", "property": "point defect", "of": {"defect": "Si on B's site", "site": ["B", "8h", 0, 0.1411, 0.3843]}, "method": {"name": "HSE06 supercell at one k-point, with the atoms held where r²SCAN left them after a search in PBEsol, and corrected for its size", "program": "VASP 6.6.1, with our DFT code for the band gap and the permittivities, and pydefect 0.10.1 for the correction", "known_error": "Twenty donors' levels were 0.13 eV from measured ones on average, but the eight deeper than 0.1 eV were 0.3 off and the worst 1.2."}, "notes": ["Charges from +1 to −1 were calculated, in a supercell of 128 atoms whose images lie 10.1 Å apart. There, at one mean-value k-point, away from Γ, VASP relaxed ten defect structures with PBEsol, and then, with r²SCAN, the best at each charge that the defect held. A relaxation stops, often at its first step in the second functional, once it is predicted to gain under 4 meV more in the first or 8 meV in the second, and that gain is counted. One that runs out of steps may have up to 50 meV left. The size correction (after Kumagai and Oba) uses a static permittivity of 12 to 63 by axis. Of three sites it is on the one that is lowest at a charge of +1, by 0.15 and 0.42 eV in PBEsol. Its other charges were started only there, and on another site its levels may differ. Of the five sites that B has, only three were calculated.", "A DX centre isn't ruled out, since the search has missed that deep state of charge −1 in other such donors. Only the nearest neighbours are listed, so longer bonds may be left out.", "A shallow level's depth isn't the hybrid's own, since the model takes its mass and permittivity from the study in r²SCAN.", "The remaining notes are on the crystal's structure and ground state.", "The gap in r²SCAN is typically 20 to 30% too narrow, by our tests."], "caution": "Some of these results are doubtful; see the notes after them.", "structure": {"cell": {"a": 5.957, "b": 10.437, "c": 8.1}, "sites": [["Mg", "4c", 0.25, 0.25, 0.25], ["Mg", "4e", 0, 0.25, 0.6347], ["B", "8h", 0, 0.0825, 0.1761], ["B", "8h", 0, 0.1411, 0.3843], ["B", "8h", 0, 0.1662, 0.9755], ["B", "16j", 0.1557, 0.0637, 0.8368], ["B", "16j", 0.2468, 0.078, 0.0447]], "relaxed_in": "r²SCAN", "starting_structure": "a measured one from the Crystallography Open Database"}, "values": {"host_band_gap_eV": 2.16, "stable_charges": [1, 0], "further_charges_may_be_stable": true, "transition_levels": [{"charges": "+1/0", "above_valence_band_eV": 2.15, "below_conduction_band_eV": 0.01, "kind": "shallow donor"}]}, "ground_state": {"method": "r²SCAN", "program": "our DFT code", "energy_above_hull_meV_per_atom": 0, "magnetic_order": "none"}, "notes_on_the_results": {"notes": ["VASP then ran HSE06 on two of the defect's structures and on the perfect cell, with the atoms held. Those are the states that were stable in r²SCAN or might become so, and the hybrid hasn't tested any other charge. The valence-band top is the perfect cell's highest level, moved by r²SCAN's step from its k-point to the true top, and the gap of 2.2 eV is HSE06's by our DFT code.", "As the Fermi level rises through the gap, the defect's charge goes from +1 to 0. (+1/0) is shallow: no deeper state of its electron was found, and a hydrogen-like model with a calculated band mass of 0.55 free-electron masses binds it by roughly 0.014 eV. No negative state was found to be stable in the gap.", "Counting from the valence-band top, the study from r²SCAN's energies, in the same gap, has (+1/0) shallow, about 0.014 eV from the conduction-band bottom by a hydrogen-like model.", "At a charge of +1, it has 4 B at 1.90 to 2.23 Å, where B had 4 B at 1.74 to 2.27 Å.", "In HSE06 some of the charge is in a band at a charge of 0, so that state is left out.", "These further numbers aren't settled. A state at a charge of 0 isn't counted, since some of the charge is in a band. If it is counted, then by HSE06's own states, at +1 and 0, (+1/0) lies 0.04 eV inside the conduction band. The energy of so spread an electron depends on the cell. At its one k-point, the perfect crystal's lowest empty level lies 0.46 eV above the conduction-band bottom, and the electron gains up to 0.13 eV by exchange with itself."]}, "run_times": {"this_property": ["Our DFT code, r²SCAN single point (32 atoms, 45 k-points): 5 s on 4 vCPUs (AMD EPYC).", "Our DFT code, HSE06 single point with band energies (32 atoms, 45 k-points, bands at 7 k-points): 78 s on 16 vCPUs (AMD EPYC).", "Our DFT code, r²SCAN single point with band energies (32 atoms, 75 k-points, bands at 4 k-points): 11 s on 4 vCPUs (Intel Xeon).", "Our DFT code, r²SCAN DFPT Γ-point phonons, permittivity and Born charges with their ground state (32 atoms, 72 k-points, further k-points of its own for the field's response): 1.8 min on 16 vCPUs (AMD EPYC).", "Our DFT code, r²SCAN DFPT Γ-point phonons with their ground state (32 atoms, 256 k-points): 62 s on 16 vCPUs (AMD EPYC).", "pydefect, finite-size charge corrections, 10 runs: 2 to 3 s each on 4 vCPUs, summing to 24 s.", "Its runs, timed or not, include those on the perfect crystal, and the semilocal search for the defect's structures."]}}